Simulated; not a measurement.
{"material": "amorphous SiO₂/largely crystalline HfO₂ with an oxide layer of 50% Ba and 50% Nd", "family": "dipole layers between amorphous silica and largely crystalline hafnia", "design": {"dopant": "Ba", "codopant": "Nd", "share": 50}, "added_cations_1e14_per_cm2": {"Ba": 3.63, "Nd": 3.63}, "method": "Learned potentials made this structure. NEP89 quenched the two films, and PET-MAD relaxed them, and then, with every mass set to 25 u, melted the middle of the stack at 5000 K, held it at 3200 K for 4.5 ps, cooled it to 1400 K in 9 ps and then to 100 K, and relaxed it. r²SCAN in our DFT code at 500 eV (PAW, Γ point, dipole correction) then relaxed it for up to 12 steps, towards 0.12 eV/Å. Atoms tagged 0 stayed where the potentials put them, and those tagged 2 moved as one body. The undoped stacks' and crystalline oxides' values were calculated beforehand in our DFT code, with the same PAW files. A threshold shift is the vacuum step of a blank, which is the same stack with a layer of HfO₂, less this stack's. The learned potential is poor for open 4f shells, so it melted La in place of Nd, and only the DFT relaxation tells the two apart. There Nd is trivalent, with its 4f electrons held in the core, so their levels are left out of the gap.", "check_against_measurements": "This method missed its check: for six elements, differences between mean shifts were 0.32 V off, where 0.25 was allowed and predicting no change gives 0.44. That supports a large change's direction, and not its size. The other quantities are unchecked. No measured shift was compared for Ba. No measured shift was compared for Nd.", "limits": "There is no silicon channel, gate metal or fixed charge, and the layer was put at the interface by hand. The potentials have no explicit long-range electrostatics. PET-MAD's energies favour large dipoles more than r²SCAN's do, so it probably exaggerates differences between layers. The slab's free faces can set its gap. The melt's height is fixed by an assumed volume for each oxide, which the added thickness mostly repeats.", "note": "This is one small glass. Its step scatters from glass to glass by 0.6 to 1.2 V, depending on the layer, so only the mean of many is a prediction. A state's shares are as our DFT code divides it among the atoms, and another division would give other shares.", "caution": "Some of these results are doubtful; see the notes after them.", "zero_of_the_shifts": "The blank only adds HfO₂ to HfO₂, which should shift nothing, yet its vacuum step lies 0.26 ± 0.05 V from that of the stack with no layer, for an unknown cause. So the zero of these shifts is unsure by about that much, and those from the blank were mostly more negative than the measured ones.", "threshold_shift_of_all_cells_V": {"mean": -1.04, "standard_error": 0.076, "cells": 128, "mean_from_the_stack_with_no_layer": -0.775}, "r2SCAN": {"vacuum_step_hafnia_less_silica_eV": -0.16, "slab_gap_eV": 3.63, "highest_filled_state_shares": {"O": 0.95, "Si": 0.01, "Hf": 0.04, "Nd": 0.0, "Ba": 0.0}, "lowest_empty_state_shares": {"O": 0.59, "Si": 0.26, "Hf": 0.01, "Nd": 0.04, "Ba": 0.09}, "threshold_shift_V": -1.268, "largest_force_left_eV_per_angstrom": 0.096, "dopants": {"Ba": {"effective_coordination_number": 5.44, "oxygen_bond_angstrom": 2.712, "share_of_its_oxygens_on_Si": 0.65, "share_of_its_oxygens_on_Hf": 0.39}, "Nd": {"effective_coordination_number": 5.55, "oxygen_bond_angstrom": 2.409, "share_of_its_oxygens_on_Si": 0.62, "share_of_its_oxygens_on_Hf": 0.52}}, "Si_O_Si_bridges": 39, "oxygens_on_one_Si": 17, "O_O_bonds": 0}, "structure_from_the_learned_potentials": {"cell_angstrom": [10.5, 10.5, 30.0], "elements": "O Si Si Si O O O Si O O O Si Si O Si O Si Si Si O Si O O Si O O O Si Si O O O O O Si O O Si O O Si O O O O Si O O Si O O O O Si O Si O O O Si Si O O Si O O O O O O O O O O O O O O O Hf O O O Hf O O O Hf O O Hf O Hf O O O O Hf O O O Hf O O Hf O O Hf Hf Hf O O O Hf O Hf O O O O O Hf Hf Hf Hf O O O Hf Hf O O Hf O O O Hf Hf Hf O Hf O O O O O O Nd O O Ba O O Ba O Nd Nd Ba O Nd O Ba", "tags": "001111000001101110010001101001100011101001111100110101001111100011011110122121111112121212212111211222211221211221212212121221111222122211212221111111111111111111", "positions_angstrom": [[3.377, 3.662, 6.159], [4.443, 4.417, 7.142], [7.232, 6.648, 9.317], [1.605, 2.656, 16.85], [4.743, 3.477, 13.747], [3.028, 7.592, 11.841], [4.053, 10.207, 8.607], [3.452, 9.07, 7.604], [10.32, 10.194, 5.972], [0.429, 7.787, 7.255], [9.6, 4.135, 7.47], [9.63, 9.231, 13.783], [4.422, 0.552, 9.92], [0.727, 4.237, 5.515], [7.058, 1.101, 11.112], [3.516, 1.878, 10.191], [2.873, 9.138, 11.68], [1.226, 7.245, 8.604], [0.24, 4.218, 8.589], [2.011, 7.799, 16.247], [5.361, 7.169, 7.087], [0.87, 9.965, 8.427], [9.397, 2.346, 5.481], [7.377, 5.728, 12.168], [0.378, 1.507, 10.34], [4.699, 8.564, 6.7], [8.349, 2.05, 10.867], [9.644, 3.925, 5.883], [10.428, 0.563, 9.102], [0.531, 8.534, 14.204], [9.198, 10.175, 9.679], [4.219, 6.012, 7.02], [7.773, 5.666, 8.114], [6.551, 6.678, 6.095], [9.326, 1.033, 15.743], [5.121, 3.708, 11.141], [10.11, 3.95, 10.052], [0.819, 9.331, 6.927], [1.902, 10.13, 12.342], [2.749, 7.837, 8.442], [1.814, 3.294, 6.361], [8.154, 7.843, 9.985], [0.268, 1.913, 16.073], [9.539, 8.959, 12.134], [2.621, 4.339, 11.031], [1.001, 7.219, 15.074], [6.019, 4.172, 6.75], [0.948, 5.666, 8.7], [8.636, 9.166, 10.798], [5.98, 1.027, 9.893], [9.992, 1.498, 7.849], [7.376, 10.032, 11.452], [1.41, 1.772, 5.951], [3.765, 3.544, 10.214], [2.364, 9.515, 6.476], [7.235, 5.285, 6.605], [8.119, 2.065, 15.599], [10.35, 3.099, 12.48], [0.74, 7.706, 10.076], [9.881, 2.632, 11.045], [5.792, 3.247, 12.558], [4.112, 3.984, 8.667], [5.928, 7.349, 8.615], [10.37, 1.303, 6.267], [7.109, 4.188, 12.769], [1.224, 4.174, 17.327], [1.483, 3.366, 7.959], [7.01, 5.661, 10.564], [4.196, 9.924, 11.122], [8.947, 5.973, 12.445], [10.182, 6.668, 15.793], [8.346, 4.826, 5.488], [8.279, 5.265, 17.115], [3.38, 5.179, 22.701], [10.378, 10.428, 22.698], [8.586, 1.143, 20.886], [6.878, 7.706, 22.511], [3.664, 4.016, 19.203], [1.385, 3.633, 20.254], [3.266, 7.981, 20.314], [5.065, 6.522, 20.803], [8.651, 8.986, 20.7], [9.886, 8.586, 18.531], [10.379, 3.705, 24.087], [1.67, 6.489, 20.844], [8.628, 2.411, 24.458], [6.464, 3.978, 19.249], [1.629, 1.042, 22.981], [3.497, 9.018, 18.35], [5.128, 7.664, 24.466], [3.38, 3.704, 24.084], [6.867, 6.558, 18.914], [5.131, 1.041, 22.981], [10.296, 0.856, 18.99], [8.896, 3.428, 19.9], [9.158, 10.338, 16.837], [3.378, 2.452, 22.497], [4.005, 7.584, 16.705], [5.106, 1.613, 20.836], [1.633, 4.851, 24.518], [3.379, 10.426, 22.695], [8.629, 6.297, 22.998], [1.628, 2.411, 24.451], [6.994, 1.029, 18.798], [1.694, 5.144, 19.071], [8.629, 10.108, 24.515], [10.38, 5.181, 22.705], [6.902, 7.909, 20.422], [10.378, 8.961, 24.093], [8.638, 10.302, 19.127], [4.378, 1.281, 18.379], [5.129, 2.41, 24.453], [10.372, 2.456, 22.5], [8.411, 5.162, 19.047], [5.13, 4.85, 24.516], [10.334, 7.668, 20.343], [10.37, 7.708, 22.512], [8.626, 7.665, 24.473], [5.385, 9.099, 16.614], [6.878, 2.454, 22.498], [7.132, 8.993, 18.606], [8.628, 1.044, 22.983], [6.948, 2.333, 20.325], [5.131, 6.293, 22.994], [6.88, 3.703, 24.086], [4.948, 5.814, 17.045], [5.134, 9.071, 20.3], [2.776, 2.598, 15.752], [5.319, 10.045, 18.456], [3.379, 8.959, 24.09], [6.881, 5.179, 22.703], [1.63, 10.106, 24.512], [10.49, 2.216, 20.412], [5.128, 10.106, 24.512], [1.626, 7.665, 24.465], [8.631, 4.852, 24.519], [5.077, 5.462, 19.029], [3.276, 2.154, 19.915], [6.879, 8.959, 24.092], [1.745, 1.158, 20.872], [1.629, 6.294, 22.995], [6.88, 10.426, 22.698], [3.377, 7.704, 22.509], [8.548, 6.434, 20.84], [6.26, 6.685, 12.845], [1.961, 1.81, 18.19], [9.729, 0.315, 14.252], [8.379, 7.712, 16.793], [1.591, 6.126, 13.981], [8.339, 8.606, 14.528], [5.37, 2.929, 16.455], [3.227, 6.585, 18.78], [6.26, 1.671, 12.426], [1.989, 1.941, 13.345], [1.502, 8.91, 20.106], [0.62, 6.03, 11.619], [1.294, 9.912, 17.925], [9.355, 4.324, 14.942], [10.341, 6.002, 19.042], [3.988, 5.858, 13.24], [4.272, 7.426, 14.748], [5.986, 9.107, 13.838]]}, "structure_after_r2SCAN": {"cell_angstrom": [10.5, 10.5, 30.0], "elements": "O Si Si Si O O O Si O O O Si Si O Si O Si Si Si O Si O O Si O O O Si Si O O O O O Si O O Si O O Si O O O O Si O O Si O O O O Si O Si O O O Si Si O O Si O O O O O O O O O O O O O O O Hf O O O Hf O O O Hf O O Hf O Hf O O O O Hf O O O Hf O O Hf O O Hf Hf Hf O O O Hf O Hf O O O O O Hf Hf Hf Hf O O O Hf Hf O O Hf O O O Hf Hf Hf O Hf O O O O O O Nd O O Ba O O Ba O Nd Nd Ba O Nd O Ba", "tags": "001111000001101110010001101001100011101001111100110101001111100011011110122121111112121212212111211222211221211221212212121221111222122211212221111111111111111111", "positions_angstrom": [[3.377, 3.662, 6.159], [4.443, 4.417, 7.142], [7.22, 6.627, 9.296], [1.642, 2.123, 16.457], [4.794, 3.447, 13.616], [3.063, 7.423, 11.63], [4.053, 10.207, 8.607], [3.452, 9.07, 7.604], [10.32, 10.194, 5.972], [0.429, 7.787, 7.255], [9.6, 4.135, 7.47], [9.605, 8.849, 13.553], [4.455, 0.496, 9.936], [0.727, 4.237, 5.515], [7.086, 1.023, 11.067], [3.561, 1.838, 10.211], [2.859, 8.967, 11.502], [1.226, 7.245, 8.604], [0.24, 4.218, 8.589], [1.943, 7.53, 15.991], [5.361, 7.169, 7.087], [0.87, 9.965, 8.427], [9.397, 2.346, 5.481], [7.445, 5.6, 12.134], [0.401, 1.498, 10.322], [4.699, 8.564, 6.7], [8.358, 2.0, 10.822], [9.644, 3.925, 5.883], [10.428, 0.563, 9.102], [0.511, 8.064, 13.812], [9.173, 10.188, 9.609], [4.219, 6.012, 7.02], [7.773, 5.666, 8.114], [6.551, 6.678, 6.095], [9.311, 0.601, 15.458], [5.206, 3.663, 11.05], [10.11, 3.935, 10.043], [0.819, 9.331, 6.927], [1.793, 9.931, 12.042], [2.749, 7.837, 8.442], [1.814, 3.294, 6.361], [8.172, 7.831, 9.801], [0.247, 1.451, 15.767], [9.521, 8.706, 11.92], [2.684, 4.288, 11.042], [0.999, 6.861, 14.829], [6.019, 4.172, 6.75], [0.948, 5.666, 8.7], [8.632, 9.104, 10.662], [6.01, 0.961, 9.846], [9.992, 1.498, 7.849], [7.403, 9.957, 11.387], [1.41, 1.772, 5.951], [3.812, 3.504, 10.198], [2.364, 9.515, 6.476], [7.235, 5.285, 6.605], [8.093, 1.623, 15.315], [10.396, 3.006, 12.434], [0.74, 7.709, 10.055], [9.874, 2.602, 11.011], [5.863, 3.172, 12.468], [4.112, 3.984, 8.667], [5.928, 7.349, 8.615], [10.37, 1.303, 6.267], [7.237, 4.019, 12.638], [1.27, 3.661, 16.888], [1.483, 3.366, 7.959], [7.016, 5.656, 10.543], [4.213, 9.839, 11.105], [9.014, 5.856, 12.333], [10.196, 6.276, 15.528], [8.346, 4.826, 5.488], [8.213, 4.807, 16.715], [3.357, 4.596, 22.24], [10.356, 9.846, 22.237], [8.556, 0.608, 20.435], [6.856, 7.124, 22.05], [3.658, 3.551, 18.745], [1.397, 3.103, 19.795], [3.252, 7.474, 19.908], [5.028, 5.984, 20.344], [8.647, 8.442, 20.278], [9.849, 8.05, 18.1], [10.357, 3.122, 23.626], [1.665, 5.935, 20.39], [8.605, 1.829, 23.997], [6.435, 3.498, 18.822], [1.606, 0.459, 22.52], [3.474, 8.633, 18.022], [5.106, 7.081, 24.006], [3.357, 3.121, 23.623], [6.864, 6.08, 18.475], [5.108, 0.458, 22.52], [10.29, 0.337, 18.586], [8.868, 2.877, 19.426], [9.127, 9.869, 16.498], [3.355, 1.87, 22.037], [3.982, 7.276, 16.367], [5.101, 1.019, 20.365], [1.61, 4.269, 24.057], [3.356, 9.843, 22.234], [8.606, 5.714, 22.537], [1.606, 1.828, 23.991], [7.006, 0.565, 18.341], [1.707, 4.64, 18.637], [8.607, 9.525, 24.054], [10.357, 4.598, 22.244], [6.883, 7.403, 19.995], [10.356, 8.378, 23.633], [8.628, 9.791, 18.701], [4.404, 0.891, 17.932], [5.107, 1.828, 23.992], [10.349, 1.874, 22.039], [8.381, 4.639, 18.64], [5.107, 4.268, 24.056], [10.307, 7.114, 19.895], [10.348, 7.125, 22.051], [8.604, 7.082, 24.012], [5.376, 8.775, 16.291], [6.855, 1.872, 22.038], [7.091, 8.522, 18.215], [8.606, 0.462, 22.523], [6.938, 1.828, 19.88], [5.109, 5.71, 22.534], [6.858, 3.121, 23.625], [4.954, 5.508, 16.583], [5.124, 8.548, 19.93], [2.804, 2.045, 15.357], [5.31, 9.655, 18.147], [3.357, 8.377, 23.629], [6.859, 4.597, 22.242], [1.608, 9.524, 24.051], [10.483, 1.702, 19.972], [5.106, 9.524, 24.052], [1.604, 7.082, 24.004], [8.608, 4.27, 24.058], [5.06, 5.012, 18.548], [3.26, 1.679, 19.485], [6.857, 8.376, 23.632], [1.737, 0.623, 20.409], [1.607, 5.711, 22.534], [6.858, 9.844, 22.237], [3.354, 7.122, 22.049], [8.522, 5.877, 20.395], [6.289, 6.454, 12.866], [1.966, 1.267, 17.793], [9.71, -0.082, 13.978], [8.322, 7.224, 16.452], [1.68, 5.776, 13.779], [8.332, 8.197, 14.292], [5.521, 2.479, 16.135], [3.205, 6.136, 18.326], [6.252, 1.574, 12.365], [2.12, 1.792, 12.949], [1.456, 8.364, 19.704], [0.649, 6.02, 11.594], [1.274, 9.396, 17.607], [9.517, 3.886, 14.787], [10.324, 5.447, 18.606], [4.014, 5.685, 12.997], [4.113, 7.34, 14.417], [5.979, 8.938, 13.712]]}, "notes_on_the_results": {"known_limit": "Where our DFT code holds a lanthanide's 4f shell in the core, it uses pslibrary's PAW files with an added f projector. That projector was set by agreement with VASP, so a repeat in VASP isn't wholly independent. "}, "run_times": ["melt and quench of 2 cells with the learned potential PET-MAD, 64 runs (162 atoms): 2,136 to 4,537 s each on 4 vCPUs (AMD EPYC, Intel Xeon).", "r²SCAN relaxation in our DFT code, 128 runs (162 atoms): 134 to 1,223 s each on 16 vCPUs (AMD EPYC, Intel Xeon).", "HSE06 single point in our DFT code, 4 runs (162 atoms): 414 to 756 s each on 16 vCPUs (AMD EPYC, Intel Xeon)."]}